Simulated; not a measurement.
{"formula": "BaGa2GeS6", "space_group": "P1", "property": "spin–orbit splittings at the band edges", "method": {"name": "r²SCAN with spin–orbit coupling", "program": "dft", "known_error": "In our tests on 11 semiconductors with no atom heavier than tellurium, r²SCAN's split-off energies were typically 5% under the measured ones (in Carrier and Wei, arXiv:cond-mat/0403409), while its gaps are usually too narrow, and its spin splittings have had only one test against measurement (Sakano et al., arXiv:1205.3005)."}, "notes": ["The bands, and so the gap, were made self-consistent with spin–orbit coupling, with no atom moved.", "Coordinates of k are in the reciprocal axes of the conventional cell.", "The remaining notes are on the crystal's structure and ground state.", "The gap in r²SCAN is typically 20 to 30% too narrow, by our tests."], "structure": {"cell": {"a": 6.245, "b": 6.287, "c": 6.389, "alpha": 99.55, "beta": 102.36, "gamma": 99.21}, "sites": [["Ba", "1a", 0, 0, 0], ["Ga", "1a", 0.2026, 0.4759, 0.5876], ["Ga", "1a", 0.4652, 0.6126, 0.174], ["Ge", "1a", 0.6181, 0.1887, 0.4479], ["S", "1a", 0.1296, 0.5603, 0.2535], ["S", "1a", 0.2946, 0.1356, 0.5388], ["S", "1a", 0.4277, 0.7439, 0.8619], ["S", "1a", 0.5659, 0.2763, 0.1216], ["S", "1a", 0.748, 0.8777, 0.4159], ["S", "1a", 0.8837, 0.4138, 0.7164]], "relaxed_in": "r²SCAN", "starting_structure": "a calculated one from the Materials Project"}, "values": {"r²SCAN_gap_without_the_coupling_eV": 3.18, "r²SCAN_gap_with_the_coupling_eV": 3.17, "valence_top_at": "near k = (0.27, 0.28, 0.25)", "conduction_bottom_at": "near k = (0.25, 0.4, −0.46)", "valence_spin_splitting_meV": 10, "conduction_spin_splitting_meV": 4}, "measured": ["Measured on BaGa2GeS6 (trigonal, R3): band gap 3.26 eV.", "Measured on BaGa2GeS6 (trigonal, R3): band gap 3.23 eV."], "ground_state": {"method": "r²SCAN", "program": "dft", "energy_above_hull_meV_per_atom": 0, "magnetic_order": "none"}, "notes_on_the_results": {"notes": ["Without the coupling, neither edge is a threefold level that lies clear of the other bands, so no split-off energy is given.", "Spins at the valence edge: the band's two branches lie 10 meV apart, with their spins roughly along [1 1 1]. The edge is a valley away from the k-points at which time reversal makes them meet, so it has no linear coefficient.", "Spins at the conduction edge: the band's two branches lie 4.0 meV apart. The edge is a valley away from the k-points at which time reversal makes them meet, so it has no linear coefficient."]}, "run_times": {"this_property": ["r²SCAN+SOC single point with band energies (10 atoms, 48 k-points, with a search for the band edges over many further k-points): 46 s on 16 vCPUs (AMD EPYC)."]}}